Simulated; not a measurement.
{"material": "Fm-3m ErSb(100) on C2/m Ni₃Sn₄(001)", "family": "joints between two conductors", "design": {"substrate": "Ni3Sn4", "film": "ErSb", "fit": 1}, "method": "One abrupt interface between two stoichiometric slabs in vacuum, at 0 K, with the film strained to the substrate. Indices are on the axes of each space group's standard setting. Each crystal was relaxed beforehand in r²SCAN+rVV10 in VASP. The learned potential PET-MAD ranked its faces and endings, and with D3 chose the arrangement, and but for magnetic metals and some other magnets set the film's thinning and inner displacements and each slab's far face, which DFT holds as they are. r²SCAN+rVV10 in our DFT code (PAW, 480 eV, dipole correction) relaxed up to 6 Å on each side of the interface, and the same atoms of each slab alone, for up to three pairs of endings. The values are those of the pair with the highest work of separation less the cost of its two cuts, which is the potential's less what the bare slabs gain in DFT.", "check_against_measurements": {"summary": "The works were compared with published values for 30 pairs. The 6 pairs of solid elements, whose values rest on estimated surface energies, were 0.27 J/m² off (root mean square), but the 24 of a metal on a carbide, nitride or boride, mostly measured as liquid drops and then raised by 28% (the median by which the solid metals' calculated surface energies exceed their liquids' measured surface tensions), were 1.3 J/m² too high on average, and their differences hardly beat predicting none (1.15 against 1.26 J/m²). The work functions of 41 faces, nearly all of elements, were 0.31 eV off, and 0.11 eV too low on average. Works between other compounds, and the distance, are unchecked. About a fifth of the library was added after this comparison: most of its magnets, ordered alloys and semimetals, every crystal of over 24 atoms, and those with Pr, Nd or a noble gas.", "properties": {"work of separation": {"bar": "missed, with an error in a change of 1.18 J/m², against a bar of 0.45 and 1.44 for predicting no change", "least_change_taken_as_resolved": "1.45 J/m²"}, "contact potential": {"bar": "missed, with an error in a change of 0.41 eV, against a bar of 0.30 and 0.82 for predicting no change", "least_change_taken_as_resolved": "0.45 eV"}}}, "known_limit": "Where our DFT code holds a lanthanide's 4f shell in the core, it uses pslibrary's PAW files with an added f projector. That projector was set by agreement with VASP, so a repeat in VASP isn't wholly independent.", "warnings": ["The 4f electrons of Er are held in the core, as for a trivalent atom, by pslibrary's PAW files with an added f projector that was set by agreement with VASP.", "Nothing tests how far the two crystals would react in time, or whether this interface could be grown. Other faces, endings or oxygen contents can give very different values."], "caution": "Some of these results are doubtful; see the notes after them.", "substrate": {"formula": "Ni3Sn4", "space_group": "C2/m", "lattice_lengths_A": [12.135, 4.041, 5.201], "face": "(001)", "cells_in_the_ending": 1, "outer_planes_before_relaxing": "NiSn, Sn at 0.7 Å, Ni at 1.7 Å, Sn at 2.6 Å", "on_the_relaxed_bare_face": "each element's outermost atom lies at a depth of 0.0 Å for Sn and 0.1 Å for Ni", "bare_work_function_eV": 4.43}, "film": {"formula": "ErSb", "space_group": "Fm-3m", "lattice_lengths_A": [6.12, 6.12, 6.12], "face": "(100)", "cells_in_the_ending": 1, "outer_planes_before_relaxing": "ErSb, ErSb at 3.1 Å", "on_the_relaxed_bare_face": "each element's outermost atom lies at a depth of 0.0 Å for Sb and 0.3 Å for Er", "note": "The lattice lengths are the unstrained crystal's, and the bare levels the strained film's.", "bare_work_function_eV": 4.13}, "fit": "4 cells of ErSb(100) on 3 of Ni₃Sn₄(001), with [01-1] along [1-30], in 73.6 Å² and 95 atoms; the film is strained by −0.9% and −1.0% in the plane and +0.4% along its normal", "values": {"work_of_separation_J_per_m2": 1.25, "shortest_distance_across_A": 2.6, "contact_potential_eV": -0.3}, "standard_errors": {}, "definitions": {"work_of_separation_J_per_m2": "The energy to part the interface into two relaxed slabs, with the film still strained.", "shortest_distance_across_A": "The shortest distance between an atom of the substrate and one of the film.", "contact_potential_eV": "The film's work function less the substrate's, on the bare faces that join."}, "search": ["the learned potential PET-MAD, with D3's dispersion, relaxed 32 placings, and has a work of separation of 1.36 J/m² for this one", "Ni₃Sn₄ ends, before relaxing and in one cell of its face, in NiSn, Sn at 0.7 Å, Ni at 1.7 Å, Sn at 2.6 Å", "ErSb ends, before relaxing and in one cell of its face, in ErSb, ErSb at 3.1 Å", "the potential has no spin, and was given Y in place of Er"], "other_endings": [], "bonding": "shortest distance across 2.60 Å (Sb–Ni, the film's atom first); contacts within 1.17 times their covalent radii and 0.7 Å of both atoms' shortest: Sb–Ni 2.7 per nm² at 2.60 Å, Er–Ni 4.1 per nm² at 2.65–3.25 Å, Sb–Sn 1.4 per nm² at 2.93 Å, Er–Sn 8.2 per nm² at 3.14–3.77 Å", "structure": {"cell_A": [[-6.061, -6.068, 0.0], [6.061, -6.068, 0.0], [0.0, 0.0, 38.4]], "symbols": "Ni Sn Sn Ni Sn Sn Ni Ni Sn Sn Ni Sn Sn Ni Ni Sn Sn Ni Sn Sn Ni Ni Sn Sn Ni Sn Sn Ni Ni Sn Sn Ni Sn Sn Ni Ni Sn Sn Ni Sn Sn Ni Ni Sn Sn Ni Sn Sn Ni Ni Sn Sn Ni Sn Sn Ni Ni Sn Sn Ni Sn Sn Ni Er Sb Er Sb Er Sb Er Sb Er Sb Er Sb Er Sb Er Sb Er Sb Er Sb Er Sb Er Sb Er Sb Er Sb Er Sb Er Sb", "substrate_atoms": 63, "positions_from_the_learned_potential_A": [[-2.02, -5.5, 6.72], [-0.0, -3.92, 6.63], [4.04, -7.1, 7.09], [-2.02, -3.33, 8.14], [-2.02, -5.7, 9.16], [-0.0, -2.87, 9.69], [4.04, -7.27, 9.85], [-0.0, -0.79, 11.49], [0.0, -5.15, 11.6], [-2.02, -2.36, 12.23], [-2.02, -4.7, 13.17], [0.0, -0.98, 14.12], [-0.0, -4.26, 14.75], [-2.02, -2.55, 14.86], [0.0, -2.19, 16.5], [4.01, -6.55, 16.63], [-2.03, -3.69, 17.3], [-2.02, -6.06, 18.26], [0.0, -2.27, 19.27], [0.0, -5.49, 19.71], [-2.02, -3.87, 19.88], [2.02, -5.5, 6.72], [-2.02, -9.99, 6.63], [-4.04, -7.1, 7.09], [2.02, -3.33, 8.14], [2.02, -5.7, 9.16], [-2.02, -8.94, 9.69], [-4.04, -7.27, 9.85], [-2.02, -6.86, 11.49], [4.04, -5.15, 11.6], [2.02, -2.36, 12.23], [2.02, -4.7, 13.17], [-2.02, -7.05, 14.12], [4.04, -4.26, 14.75], [2.02, -2.55, 14.86], [-2.02, -8.21, 16.49], [-4.01, -6.55, 16.63], [2.03, -3.69, 17.3], [2.02, -6.06, 18.25], [-1.95, -8.41, 19.22], [4.14, -5.57, 19.71], [2.03, -3.88, 19.87], [-0.0, -11.57, 6.72], [2.02, -9.99, 6.63], [-0.0, -7.1, 7.09], [-0.0, -9.4, 8.14], [0.0, -11.77, 9.16], [2.02, -8.94, 9.69], [0.0, -7.27, 9.85], [2.02, -6.86, 11.49], [-4.04, -5.15, 11.6], [0.0, -8.43, 12.23], [0.0, -10.77, 13.17], [2.02, -7.05, 14.12], [-4.04, -4.26, 14.75], [0.0, -8.62, 14.86], [2.02, -8.21, 16.49], [-0.0, -6.53, 16.66], [0.0, -9.82, 17.06], [0.0, -0.03, 18.07], [1.95, -8.4, 19.23], [-4.14, -5.57, 19.72], [0.01, -10.0, 19.48], [-3.02, -3.7, 31.49], [0.01, -3.7, 31.77], [0.01, -3.7, 28.58], [-3.02, -3.7, 28.49], [-3.01, -3.7, 25.4], [0.01, -3.69, 25.49], [0.01, -3.69, 22.37], [-2.96, -3.7, 22.3], [0.01, -0.67, 31.49], [-3.02, -6.73, 31.77], [-3.02, -6.74, 28.58], [0.01, -0.67, 28.49], [0.02, -0.65, 25.43], [-3.01, -6.73, 25.49], [-3.01, -6.74, 22.45], [0.02, -0.7, 22.38], [0.01, -6.73, 31.49], [3.04, -6.73, 31.77], [3.04, -6.74, 28.58], [0.01, -6.73, 28.49], [0.02, -6.72, 25.45], [3.04, -6.73, 25.49], [3.05, -6.74, 22.44], [0.01, -6.78, 22.38], [3.04, -3.7, 31.49], [0.01, -9.77, 31.77], [0.01, -9.77, 28.58], [3.04, -3.7, 28.49], [3.04, -3.7, 25.39], [0.01, -9.75, 25.38], [0.01, -9.8, 22.13], [2.98, -3.7, 22.3]], "relaxed_positions_A": [[-2.02, -5.5, 6.72], [-0.0, -3.92, 6.63], [4.04, -7.1, 7.09], [-2.02, -3.33, 8.14], [-2.02, -5.7, 9.16], [-0.0, -2.87, 9.69], [4.04, -7.27, 9.85], [0.0, -0.79, 11.49], [0.0, -5.15, 11.6], [-2.02, -2.36, 12.23], [-2.02, -4.7, 13.17], [0.0, -0.98, 14.12], [0.0, -4.26, 14.75], [-2.02, -2.55, 14.86], [0.0, -2.18, 16.51], [4.01, -6.53, 16.64], [-2.03, -3.69, 17.33], [-2.02, -6.08, 18.26], [0.0, -2.29, 19.29], [0.0, -5.54, 19.75], [-2.03, -3.89, 19.9], [2.02, -5.5, 6.72], [-2.02, -9.99, 6.63], [-4.04, -7.1, 7.09], [2.02, -3.33, 8.14], [2.02, -5.7, 9.16], [-2.02, -8.94, 9.69], [-4.04, -7.27, 9.85], [-2.02, -6.86, 11.49], [4.04, -5.15, 11.6], [2.02, -2.36, 12.23], [2.02, -4.7, 13.17], [-2.02, -7.05, 14.12], [4.04, -4.26, 14.75], [2.02, -2.55, 14.86], [-2.02, -8.2, 16.5], [-4.01, -6.53, 16.64], [2.03, -3.69, 17.33], [2.02, -6.08, 18.26], [-1.94, -8.43, 19.23], [4.15, -5.58, 19.71], [2.03, -3.89, 19.9], [-0.0, -11.57, 6.72], [2.02, -9.99, 6.63], [-0.0, -7.1, 7.09], [-0.0, -9.4, 8.14], [0.0, -11.77, 9.16], [2.02, -8.94, 9.69], [0.0, -7.27, 9.85], [2.02, -6.86, 11.49], [-4.04, -5.15, 11.6], [0.0, -8.43, 12.23], [0.0, -10.77, 13.17], [2.02, -7.05, 14.12], [-4.04, -4.26, 14.75], [0.0, -8.62, 14.86], [2.03, -8.2, 16.5], [0.0, -6.52, 16.67], [0.0, -9.81, 17.07], [0.0, -0.05, 18.06], [1.95, -8.42, 19.23], [-4.15, -5.58, 19.71], [0.0, -10.03, 19.5], [-3.02, -3.68, 31.44], [0.01, -3.68, 31.73], [0.01, -3.68, 28.53], [-3.02, -3.68, 28.44], [-3.02, -3.69, 25.4], [0.01, -3.68, 25.47], [0.01, -3.7, 22.42], [-2.96, -3.68, 22.32], [0.01, -0.65, 31.44], [-3.02, -6.71, 31.73], [-3.02, -6.72, 28.53], [0.01, -0.65, 28.44], [0.01, -0.63, 25.43], [-3.02, -6.73, 25.45], [-3.02, -6.72, 22.41], [0.01, -0.71, 22.43], [0.01, -6.72, 31.44], [3.04, -6.71, 31.73], [3.04, -6.72, 28.53], [0.01, -6.71, 28.44], [0.01, -6.71, 25.44], [3.04, -6.73, 25.45], [3.04, -6.72, 22.41], [0.01, -6.79, 22.4], [3.04, -3.68, 31.44], [0.01, -9.75, 31.73], [0.01, -9.75, 28.53], [3.04, -3.68, 28.44], [3.04, -3.69, 25.4], [0.01, -9.74, 25.36], [0.01, -9.81, 22.14], [2.98, -3.68, 22.32]], "largest_force_eV_per_A": 0.008}, "notes_on_the_results": {"warnings": ["ErSb has few states at its Fermi level, which its faces, strain or doping can therefore move, and it's calculated without spin–orbit coupling."]}, "run_times": ["structure search with the learned potential PET-MAD and D3 (95 atoms): 117 s on 16 vCPUs (Intel Xeon).", "r²SCAN+rVV10 relaxation of a slab in our DFT code, 3 runs (32 to 95 atoms): 58 to 272 s each on 16 vCPUs (AMD EPYC).", "r²SCAN+rVV10 single point of a slab in our DFT code, 2 runs (63 to 95 atoms): 128 to 512 s each on 60 vCPUs (AMD EPYC).", "r²SCAN+rVV10 single point of a slab in our DFT code (32 atoms): 86 s on 16 vCPUs (AMD EPYC)."]}